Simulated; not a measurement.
{"formula": "Ba3Ga5", "space_group": "P6_3/mmc", "property": "plasma frequency and Fermi velocity", "method": {"name": "r²SCAN", "program": "The DFT code and BoltzTraP2 26.3.1", "known_error": "In our tests on 28 metals, its plasma frequencies missed the measured ones by 13% in the median and were mostly too high, most of all in the magnets Fe and FeSn, at 1.7 and 2.6 times the measured."}, "notes": ["BoltzTraP2 interpolated the bands from 4774 irreducible k-points. The sums over the Fermi surface are at 300 K, without spin–orbit coupling. The plasma frequency is Drude's, unscreened. All electrons are taken to have one mean free path λ, which isn't calculated. Correlations that make electrons heavier are left out."], "caution": "The crystal's structure or ground state is in some doubt; see the notes after the results.", "values": {"plasma_frequency_eV": 2.64, "rms_fermi_velocity_1e5_m_per_s": 4.45, "resistivity_times_mean_free_path_1e-16_ohm_m2": 34.0, "lowest_plasma_frequency_eV": 2.42, "highest_plasma_frequency_eV": 3.03, "resistivity_times_mean_free_path_along_best_axis_1e-16_ohm_m2": 23.9, "resistivity_times_mean_free_path_along_worst_axis_1e-16_ohm_m2": 43.0}, "structure": {"cell": {"a": 6.113, "c": 13.705}, "sites": [["Ba", "2a", 0, 0, 0], ["Ba", "4f", "1/3", "2/3", 0.1221], ["Ga", "4f", "1/3", "2/3", 0.6266], ["Ga", "6h", 0.8583, 0.7166, 0.25]], "relaxed_in": "r²SCAN", "starting_structure": "a calculated one, made by putting other elements into a structure from the Materials Project or the Crystallography Open Database and relaxing it with the learned potential PET-OMat"}, "ground_state": {"method": "r²SCAN", "program": "dft", "energy_above_hull_meV_per_atom": 40, "magnetic_order": "none"}, "notes_on_the_results": {"notes": ["The plasma frequency is 2.42 eV in the ab plane and 3.03 along c, with a root mean square of 2.64. On their own k-mesh, these sums have 0.37 states per eV and atom at the Fermi level.", "The resistivity times λ is 43.0 × 10⁻¹⁶ Ω m² in the ab plane and 23.9 along c, with a harmonic mean of 34.0.", "The remaining notes are on the crystal's structure and ground state.", "Learned potentials relaxed some other structures of this formula and put them higher, and DFT didn't calculate them, so one may still be lower."]}, "run_times": {"this_property": ["r²SCAN single point with band energies, 15 runs (16 atoms, 147 k-points): from 11 s (bands at 30 k-points) to 2.4 min (bands at 1,760 k-points) on 16 vCPUs (AMD EPYC), summing to 15 min.", "BoltzTraP2, band interpolation and Boltzmann transport, 6 runs (16 atoms): from 4 s (8 bands, 30 irreducible k-points) to 34 s (7 bands, 1,760 irreducible k-points) on 4 vCPUs (AMD EPYC), summing to 61 s.", "BoltzTraP2, band interpolation and Boltzmann transport (16 atoms, 8 bands, 4,774 irreducible k-points): 2.1 min on 32 vCPUs (Intel Xeon).", "Together these used 5.1 vCPU-hours."]}}